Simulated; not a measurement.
{"series": "Core levels of the products of the adsorption of the compounds SiX4 on dried amorphous SiO₂, with strained, exposed Si and 1.4 free OH per nm²", "what_changes": "the ligands", "about": "These values are gathered from the members' own records, and the series may have further members that aren't given here. A pair of members is compared in the methods that have both. The methods disagree on it if two put it in opposite orders, each by more than any stated margin, and it's otherwise too close to tell if one is within that margin. Signs are counted likewise. A percentage is null where the mean size is within the margin. Agreement between methods doesn't show that they're right.", "quantities": [{"quantity": "Si 2p3/2 binding energy from the clean face's vacuum level, in eV", "methods_and_checks": ["Plane-wave PAW DFT in VASP 6.6.1, as the difference of total energies with and without a core hole, corrected on a surface for the hole's periodic images. Each functional takes the same structure, which r²SCAN+rVV10 in our DFT code relaxed, mostly from a learned potential's proposal. Each element's binding energies are tied to one measured line, so the functionals' agreement on their size shows little, and it's their changes between members that test them. The runs have a frozen core, and on our test molecules r²SCAN's 2p shifts of Al, Si, P and S were on average 6 to 7% larger than all-electron PySCF's, by up to 0.6 eV, and some metals' were off by as large a share or more. A small shift whose initial- and final-state parts nearly cancel can be off by a larger one. A member with unlike atoms of an element gives the sort that its note names. Unless the quantity names an element, that atom can be of another element from one member to the next, as the one that binds comes first. Outside metals each face has its own zero, its vacuum level, so a change of binding energy between faces includes that of their potentials, and spectra wouldn't show it as it stands. Members can differ in their site and coverage, and their own records have the known errors."], "members": [{"member": "SiH4", "note": "2p3/2 of Si in SiH3, bonded to 3 H, and to O of the surface; its sort is unchecked against measurements", "r²SCAN": 107.71, "HSE06": 107.75, "PBEsol": 107.61}, {"member": "SiF4", "note": "2p3/2 of Si in F3Si, bonded to 3 F, and to O of the surface; its sort is unchecked against measurements", "r²SCAN": 110.54, "HSE06": 110.62, "PBEsol": 110.22}, {"member": "SiCl4", "note": "2p3/2 of Si in Cl3Si, bonded to 3 Cl, and to O of the surface; its sort is unchecked against measurements", "r²SCAN": 109.46, "HSE06": 109.53, "PBEsol": 109.2}, {"member": "Si(OEt)4", "note": "2p3/2 of Si in C6H15O3Si, bonded to 3 O, and to O of the surface; its sort is unchecked against measurements", "r²SCAN": 108.24, "HSE06": 108.29, "PBEsol": 108.04}], "agreement": {"margin": 0.1, "all methods": {"on_each_member's_sign": {"agree": 4, "disagree": 0}, "on_each_pair's_order": {"agree": 6, "disagree": 0}}, "HSE06 against r²SCAN": {"on_each_member's_sign": {"agree": 4, "disagree": 0}, "on_each_pair's_order": {"agree": 6, "disagree": 0}, "mean_difference": 0.06, "mean_absolute_difference_as_percent_of_the_mean_size": 0.1, "mean_absolute_difference_in_changes_between_members_as_percent_of_their_mean_size": 1.4}, "PBEsol against r²SCAN": {"on_each_member's_sign": {"agree": 4, "disagree": 0}, "on_each_pair's_order": {"agree": 6, "disagree": 0}, "mean_difference": -0.22, "mean_absolute_difference_as_percent_of_the_mean_size": 0.2, "mean_absolute_difference_in_changes_between_members_as_percent_of_their_mean_size": 7.4}}}, {"quantity": "shift of the named atom's line from the free molecule's, in eV", "methods_and_checks": ["Plane-wave PAW DFT in VASP 6.6.1, as the difference of total energies with and without a core hole, corrected on a surface for the hole's periodic images. Each functional takes the same structure, which r²SCAN+rVV10 in our DFT code relaxed, mostly from a learned potential's proposal. Each element's binding energies are tied to one measured line, so the functionals' agreement on their size shows little, and it's their changes between members that test them. The runs have a frozen core, and on our test molecules r²SCAN's 2p shifts of Al, Si, P and S were on average 6 to 7% larger than all-electron PySCF's, by up to 0.6 eV, and some metals' were off by as large a share or more. A small shift whose initial- and final-state parts nearly cancel can be off by a larger one. A member with unlike atoms of an element gives the sort that its note names. Unless the quantity names an element, that atom can be of another element from one member to the next, as the one that binds comes first. Outside metals each face has its own zero, its vacuum level, so a change of binding energy between faces includes that of their potentials, and spectra wouldn't show it as it stands. Members can differ in their site and coverage, and their own records have the known errors."], "members": [{"member": "SiH4", "note": "2p3/2 of Si in SiH3, bonded to 3 H, and to O of the surface; counted from free SiH4's Si bonded to 4 H; its sort is unchecked against measurements", "r²SCAN": 0.61, "HSE06": 0.65, "PBEsol": 0.51}, {"member": "SiF4", "note": "2p3/2 of Si in F3Si, bonded to 3 F, and to O of the surface; counted from free SiF4's Si bonded to 4 F; its sort is unchecked against measurements", "r²SCAN": -1.33, "HSE06": -1.35, "PBEsol": -1.37}, {"member": "SiCl4", "note": "2p3/2 of Si in Cl3Si, bonded to 3 Cl, and to O of the surface; counted from free SiCl4's Si bonded to 4 Cl; its sort is unchecked against measurements", "r²SCAN": -0.74, "HSE06": -0.75, "PBEsol": -0.78}, {"member": "Si(OEt)4", "note": "2p3/2 of Si in C6H15O3Si, bonded to 3 O, and to O of the surface; counted from free Si(OEt)4's Si bonded to 4 O; its sort is unchecked against measurements", "r²SCAN": 0.74, "HSE06": 0.75, "PBEsol": 0.68}], "agreement": {"margin": 0.1, "all methods": {"on_each_member's_sign": {"agree": 4, "disagree": 0}, "on_each_pair's_order": {"agree": 5, "disagree": 0, "too_close_to_tell": 1}}, "HSE06 against r²SCAN": {"on_each_member's_sign": {"agree": 4, "disagree": 0}, "on_each_pair's_order": {"agree": 5, "disagree": 0, "too_close_to_tell": 1}, "mean_difference": 0.005, "mean_absolute_difference_as_percent_of_the_mean_size": 2.3, "mean_absolute_difference_in_changes_between_members_as_percent_of_their_mean_size": 2.6}, "PBEsol against r²SCAN": {"on_each_member's_sign": {"agree": 4, "disagree": 0}, "on_each_pair's_order": {"agree": 6, "disagree": 0}, "mean_difference": -0.06, "mean_absolute_difference_as_percent_of_the_mean_size": 7.0, "mean_absolute_difference_in_changes_between_members_as_percent_of_their_mean_size": 2.6}}}, {"quantity": "shift from the substrate's own line, of a surface atom that the species has changed, in eV", "methods_and_checks": ["Plane-wave PAW DFT in VASP 6.6.1, as the difference of total energies with and without a core hole, corrected on a surface for the hole's periodic images. Each functional takes the same structure, which r²SCAN+rVV10 in our DFT code relaxed, mostly from a learned potential's proposal. Each element's binding energies are tied to one measured line, so the functionals' agreement on their size shows little, and it's their changes between members that test them. The runs have a frozen core, and on our test molecules r²SCAN's 2p shifts of Al, Si, P and S were on average 6 to 7% larger than all-electron PySCF's, by up to 0.6 eV, and some metals' were off by as large a share or more. A small shift whose initial- and final-state parts nearly cancel can be off by a larger one. A member with unlike atoms of an element gives the sort that its note names. Unless the quantity names an element, that atom can be of another element from one member to the next, as the one that binds comes first. Outside metals each face has its own zero, its vacuum level, so a change of binding energy between faces includes that of their potentials, and spectra wouldn't show it as it stands. Members can differ in their site and coverage, and their own records have the known errors."], "members": [{"member": "SiH4", "note": "1s of surface O bonded to Si, and to Si of the species; its sort is unchecked against measurements", "r²SCAN": 0.09, "HSE06": 0.06, "PBEsol": 0.1}, {"member": "SiF4", "note": "2p3/2 of surface Si bonded to 3 O, and to F of the species; its sort is unchecked against measurements", "r²SCAN": 0.57, "HSE06": 0.59, "PBEsol": 0.55}, {"member": "SiCl4", "note": "2p3/2 of surface Si bonded to 3 O, and to Cl of the species; its sort is unchecked against measurements", "r²SCAN": 0.32, "HSE06": 0.33, "PBEsol": 0.31}, {"member": "Si(OEt)4", "note": "2p3/2 of surface Si bonded to 3 O, and to O of the species; its sort is unchecked against measurements", "r²SCAN": 0.22, "HSE06": 0.24, "PBEsol": 0.21}], "agreement": {"margin": 0.1, "all methods": {"on_each_member's_sign": {"agree": 3, "disagree": 0, "too_close_to_tell": 1}, "on_each_pair's_order": {"agree": 5, "disagree": 0, "too_close_to_tell": 1}}, "HSE06 against r²SCAN": {"on_each_member's_sign": {"agree": 3, "disagree": 0, "too_close_to_tell": 1}, "on_each_pair's_order": {"agree": 5, "disagree": 0, "too_close_to_tell": 1}, "mean_difference": 0.005, "mean_absolute_difference_as_percent_of_the_mean_size": 6.7, "mean_absolute_difference_in_changes_between_members_as_percent_of_their_mean_size": 10.4}, "PBEsol against r²SCAN": {"on_each_member's_sign": {"agree": 3, "disagree": 0, "too_close_to_tell": 1}, "on_each_pair's_order": {"agree": 5, "disagree": 0, "too_close_to_tell": 1}, "mean_difference": -0.0075, "mean_absolute_difference_as_percent_of_the_mean_size": 4.2, "mean_absolute_difference_in_changes_between_members_as_percent_of_their_mean_size": 5.8}}}]}